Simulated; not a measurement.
{"formula": "Na3Ce2USe6", "space_group": "C2/m", "property": "Bader charges", "method": {"name": "r²SCAN+rVV10, with Bader's analysis of the density", "program": "our DFT code", "known_error": "In our tests on over 100 crystals, our DFT code's and VASP's mean charges of an element differed by 0.01 e in the median, and by about 0.3 e at most, in perchlorates, where our DFT code's match a calculation with all the electrons."}, "notes": ["A Bader charge is not an oxidation state: in a salt it's usually smaller, and in an alloy it also counts how the atoms share the space.", "Our own script averages the atoms' charges, and gives any maximum of the density on a bond between two like atoms of a non-metal or metalloid to those atoms.", "The values leave out spin–orbit coupling.", "The remaining notes are on the crystal's structure and ground state.", "r²SCAN leaves the 4f electron of trivalent Ce at the Fermi level, which can make an insulator a metal. A partly filled 4f shell has several states in r²SCAN, and a calculation can end in one that is up to 0.1 eV per atom above the lowest.", "A partly filled 5f shell has several states in r²SCAN, and a calculation can end in one that is up to 0.1 eV per atom above the lowest, with another gap and another ranking of the magnetic orders.", "The ground state's moments on uranium are the spins alone, without the orbital moments that spin–orbit coupling brings. The real moments on uranium, and their order, may be quite different, or they may vanish.", "r²SCAN puts the filled 5f levels of uranium too high and the empty ones too low, so the real gap may be much wider than r²SCAN's.", "With spin–orbit coupling a gap in r²SCAN+rVV10 is usually too narrow, so it needn't be nearer the real one than the gap without.", "r²SCAN+rVV10 can choose the wrong magnetic order, or give one to a crystal that really has none."], "caution": "The crystal's structure or ground state is in some doubt; see the notes after the results.", "structure": {"cell": {"a": 7.404, "b": 12.824, "c": 7.296, "beta": 109.77}, "sites": [["Na", "2a", 0, 0, 0], ["Na", "4g", 0, 0.3325, 0], ["Ce", "4h", 0, 0.1666, 0.5], ["U", "2d", 0, 0.5, 0.5], ["Se", "4i", 0.2499, 0, 0.7403], ["Se", "8j", 0.2453, 0.3349, 0.7405]], "relaxed_in": "r²SCAN+rVV10", "starting_structure": "a calculated one from the Alexandria database"}, "values": {"mean_charges_e": {"Na": 0.86, "Ce": 1.78, "U": 1.86, "Se": -1.33}, "mean_basin_volumes_Å3": {"Na": 9.7, "Ce": 21.2, "U": 22.4, "Se": 38.6}}, "ground_state": {"method": "r²SCAN+rVV10", "program": "our DFT code", "energy_above_hull_meV_per_atom": 1, "magnetic_order": "ferromagnetic", "kind_of_order_is_decided_in_this_method": false}, "notes_on_the_results": {"notes": ["The remaining notes are on the crystal's structure and ground state.", "The magnetic order is undecided, since the lowest states are too close to rank with confidence.", "The gap depends on the order: in r²SCAN+rVV10 and on the same k-points, another state, with opposed spins and no net moment, has a gap that is 0.13 eV wider."]}, "run_times": {"this_property": ["Our DFT code, r²SCAN+rVV10 single point with Bader charges (12 atoms, 180 k-points, spin-polarised): 2.7 min on 16 vCPUs (Intel Xeon)."]}}